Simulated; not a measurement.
{"formula": "AlSiTe", "space_group": "R-3m", "property": "band gap under pressure", "method": {"name": "r²SCAN+rVV10, from cells of slightly less and more volume with the shape and atoms relaxed, at 0 K", "program": "dft", "known_error": "In our tests of r²SCAN on nine mostly stiff crystals without moments, the gap's dE/d ln V was on average 1.0 eV from the measured one and its dE/dP 7 meV per GPa, though a soft crystal's error per GPa can be many times that."}, "notes": ["Its molecules, chains or layers are only weakly bound to one another, so the modulus, and any slope per GPa, is rough.", "The slopes leave out spin–orbit coupling, which can change them.", "The remaining notes are on the crystal's structure and ground state.", "Without spin–orbit coupling, a narrow gap in r²SCAN+rVV10 of a compound of Sb, Te, Hg or Tl can be too wide as well as too narrow."], "caution": "Some of these results are doubtful; see the notes after them.", "structure": {"cell": {"a": 3.993, "c": 35.346}, "sites": [["Al", "6c", 0, 0, 0.2458], ["Si", "6c", 0, 0, 0.177], ["Te", "6c", 0, 0, 0.3842]], "relaxed_in": "r²SCAN+rVV10", "starting_structure": "a calculated one, made by putting other elements into a structure from the Materials Project or the Crystallography Open Database and relaxing it with the learned potential PET-OMat"}, "values": {"gap_slope_with_pressure_meV_per_GPa": -140, "gap_slope_with_log_volume_eV": 4.22, "least_direct_gap_slope_with_log_volume_eV": null, "hydrostatic_bulk_modulus_GPa": 30.1}, "ground_state": {"method": "r²SCAN+rVV10", "program": "dft", "energy_above_hull_meV_per_atom": 0, "band_gap_eV": 1.14, "band_gap_with_spin_orbit_eV": 1.09, "magnetic_order": "none"}, "notes_on_the_results": {"notes": ["With 2% less and more volume (steps of 0.02 in ln V), and the shape and atoms relaxed, the pressure changes by +0.69 and −0.52 GPa, which is a bulk modulus of 30.1 GPa. Each 1% of volume changes a by 0.18% and c by 0.64%.", "The r²SCAN+rVV10 gap changes by −86 meV when squeezed and by +82 meV when stretched, so dE/d ln V is 4.22 eV and dE/dP is −140.2 meV per GPa.", "The least direct gap changes by −7 meV when squeezed and by −9 meV when stretched. Those make no single slope. The squeezed side alone gives a dE/d ln V of 0.34 eV and the stretched side −0.45, and neither counts as a result."]}, "run_times": {"this_property": ["r²SCAN+rVV10 relaxation in a fixed cell, 7 runs (6 atoms, 338 k-points): from 5 s (1 step) to 13 s (5 steps) on 16 vCPUs (AMD EPYC), summing to 54 s.", "r²SCAN+rVV10 single point with band energies, 3 runs (6 atoms): from 6 s (100 k-points, bands at 22 k-points) to 9 s (64 k-points, bands at 24 k-points) on 4 vCPUs (AMD EPYC), summing to 24 s.", "Together these used 16 vCPU-minutes."]}}